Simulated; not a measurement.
{"material": "amorphous SiO₂/largely crystalline HfO₂ with an oxide layer of 50% Ba and 50% Pa", "family": "dipole layers between amorphous silica and largely crystalline hafnia", "design": {"dopant": "Ba", "codopant": "Pa", "share": 50}, "added_cations_1e14_per_cm2": {"Ba": 3.63, "Pa": 3.63}, "method": "Learned potentials made this structure. NEP89 quenched the two films, and PET-MAD relaxed them, and then, with every mass set to 25 u, melted the middle of the stack at 5000 K, held it at 3200 K for 4.5 ps, cooled it to 1400 K in 9 ps and then to 100 K, and relaxed it. r²SCAN at 500 eV (PAW, Γ point, dipole correction) then relaxed it for up to 12 steps, towards 0.12 eV/Å. Atoms tagged 0 stayed where the potentials put them, and those tagged 2 moved as one body. The undoped stacks' and crystalline oxides' values were calculated beforehand in the DFT code, with the same PAW files. A threshold shift is the vacuum step of a blank, which is the same stack with a layer of HfO₂, less this stack's.", "check_against_measurements": "This method missed its check: for six elements, differences between mean shifts were 0.32 V off, where 0.25 was allowed and predicting no change gives 0.44. That supports a large change's direction, and not its size. The other quantities are unchecked. No measured shift was compared for Ba. No measured shift was compared for Pa.", "limits": "There is no silicon channel, gate metal or fixed charge, and the layer was put at the interface by hand. The potentials have no explicit long-range electrostatics. PET-MAD's energies favour large dipoles more than r²SCAN's do, so it probably exaggerates differences between layers. The slab's free faces can set its gap. The melt's height is fixed by an assumed volume for each oxide, which the added thickness mostly repeats.", "note": "This is one small glass. Its step scatters from glass to glass by 0.6 to 1.2 V, depending on the layer, so only the mean of many is a prediction. A state's shares are as the DFT code divides it among the atoms, and another division would give other shares.", "zero_of_the_shifts": "The blank only adds HfO₂ to HfO₂, which should shift nothing, yet its vacuum step lies 0.26 ± 0.05 V from that of the stack with no layer, for an unknown cause. So the zero of these shifts is unsure by about that much, and those from the blank were mostly more negative than the measured ones.", "threshold_shift_of_all_cells_V": {"mean": -0.665, "standard_error": 0.073, "cells": 128, "mean_from_the_stack_with_no_layer": -0.401}, "r2SCAN": {"vacuum_step_hafnia_less_silica_eV": -0.157, "slab_gap_eV": 2.802, "highest_filled_state_shares": {"Si": 0.03, "O": 0.93, "Hf": 0.0, "Ba": 0.02, "Pa": 0.03}, "lowest_empty_state_shares": {"Si": 0.0, "O": 0.11, "Hf": 0.01, "Ba": 0.0, "Pa": 0.88}, "threshold_shift_V": -1.622, "largest_force_left_eV_per_angstrom": 0.367, "dopants": {"Ba": {"effective_coordination_number": 7.15, "oxygen_bond_angstrom": 2.786, "share_of_its_oxygens_on_Si": 0.39, "share_of_its_oxygens_on_Hf": 0.57}, "Pa": {"effective_coordination_number": 6.02, "oxygen_bond_angstrom": 2.221, "share_of_its_oxygens_on_Si": 0.23, "share_of_its_oxygens_on_Hf": 0.73}}, "Si_O_Si_bridges": 44, "oxygens_on_one_Si": 8, "O_O_bonds": 0}, "structure_from_the_learned_potentials": {"cell_angstrom": [10.5, 10.5, 30.0], "elements": "Si O O Si O O O O O O O O O O Si O O O O Si O Si O Si O O O Si O O Si O Si Si O O O O O Si O O Si Si Si Si Si O O O O O O Si Si O O O Si Si Si Si O O O O O O Si Si O O O O O Hf O O Hf Hf O O O Hf Hf O Hf O Hf O O Hf O O O O O O O O O O Hf Hf O Hf O Hf Hf Hf O O Hf O O O O O O O O Hf O O O O O O Hf O O Hf O Hf Hf O Hf O Hf Hf Hf O O O O Ba O Pa O Ba O Pa O O O O Ba Ba O O O O Pa O Pa O", "tags": "0110000011001011011111110101001001100110111010111110011011000011000001101222211212122212221112222212212111211111211122111211212112221111222121221111111111111111111111", "positions_angstrom": [[5.218, 5.362, 8.064], [1.546, 6.335, 11.615], [8.212, 3.745, 9.488], [4.324, 3.213, 6.176], [1.137, 1.319, 5.991], [6.629, 0.207, 6.194], [0.399, 10.289, 8.145], [4.559, 6.758, 7.505], [2.668, 4.998, 9.666], [1.841, 2.305, 13.07], [2.836, 3.386, 5.534], [2.194, 7.564, 6.721], [0.891, 8.208, 9.99], [7.838, 1.337, 8.311], [1.832, 3.586, 9.332], [9.769, 5.992, 10.089], [4.456, 1.588, 6.304], [8.966, 9.004, 9.839], [7.312, 4.837, 13.81], [7.643, 0.691, 12.259], [5.717, 5.762, 9.565], [4.507, 9.7, 9.433], [3.995, 0.29, 10.504], [5.119, 1.32, 11.083], [0.028, 6.51, 5.573], [8.261, 9.683, 12.319], [10.154, 7.907, 7.726], [0.261, 7.01, 10.913], [5.563, 3.87, 5.299], [4.366, 4.037, 7.598], [2.87, 2.854, 11.999], [4.326, 9.26, 6.353], [7.028, 4.199, 6.001], [9.507, 4.695, 9.15], [9.701, 7.615, 11.968], [3.38, 8.829, 8.717], [7.637, 2.713, 6.209], [5.522, 8.562, 9.938], [4.359, 2.226, 12.198], [1.472, 2.885, 6.27], [4.24, 6.69, 11.313], [7.153, 7.347, 11.251], [7.626, 6.094, 14.739], [0.607, 7.782, 6.403], [2.964, 5.675, 11.167], [0.201, 0.11, 6.524], [8.432, 8.419, 11.318], [5.996, 2.272, 10.059], [0.542, 5.017, 16.639], [7.565, 1.586, 13.566], [1.943, 7.68, 16.048], [1.792, 2.91, 7.862], [9.182, 0.542, 6.213], [5.679, 7.076, 10.556], [7.605, 2.22, 9.671], [9.522, 5.233, 7.622], [6.135, 0.319, 11.781], [2.392, 2.58, 10.47], [10.381, 8.952, 8.958], [7.81, 1.194, 6.709], [5.103, 0.162, 6.746], [3.623, 8.076, 7.292], [0.254, 3.769, 9.625], [8.325, 1.566, 10.994], [5.194, 0.178, 8.353], [0.514, 9.245, 5.689], [6.644, 5.122, 7.296], [0.252, 3.848, 5.797], [9.777, 5.136, 6.035], [1.124, 1.436, 14.324], [3.155, 4.447, 12.22], [8.309, 4.967, 5.314], [4.436, 1.938, 19.554], [5.51, 8.504, 22.876], [5.511, 5.786, 22.692], [2.013, 7.04, 24.273], [2.012, 5.786, 22.692], [3.578, 7.16, 20.732], [9.025, 5.704, 20.608], [5.508, 1.784, 24.265], [7.171, 7.035, 20.836], [3.758, 0.492, 24.63], [3.973, 10.005, 20.988], [7.259, 9.622, 23.162], [0.26, 4.377, 23.179], [2.007, 3.26, 22.883], [3.88, 8.668, 19.497], [7.257, 2.932, 24.699], [9.007, 1.785, 24.267], [9.01, 3.263, 22.886], [5.702, 10.013, 19.031], [2.421, 5.899, 16.931], [1.137, 6.612, 18.617], [7.259, 8.186, 24.695], [2.003, 0.536, 22.678], [9.014, 5.791, 22.698], [9.007, 0.538, 22.679], [2.012, 8.507, 22.875], [0.142, 9.966, 21.003], [0.258, 2.931, 24.701], [5.508, 0.534, 22.677], [0.344, 0.618, 17.188], [3.76, 4.374, 23.172], [5.618, 0.801, 20.635], [10.023, 2.021, 19.529], [5.436, 5.834, 20.492], [3.761, 8.188, 24.694], [1.961, 5.793, 20.444], [3.988, 3.617, 18.312], [7.379, 3.328, 18.566], [7.318, 4.536, 21.009], [8.968, 7.198, 19.163], [5.511, 7.038, 24.274], [1.983, 9.279, 19.015], [4.244, 6.503, 15.931], [3.45, 4.115, 16.484], [7.257, 0.49, 24.634], [3.763, 5.743, 24.646], [0.334, 7.141, 20.922], [7.49, 8.313, 17.335], [7.258, 5.729, 16.345], [3.761, 9.623, 23.158], [3.745, 4.562, 21.03], [0.284, 4.593, 21.011], [7.261, 5.743, 24.652], [3.989, 8.985, 17.414], [9.011, 8.509, 22.884], [8.916, 4.683, 18.709], [9.009, 0.651, 20.523], [5.51, 3.259, 22.88], [0.268, 5.744, 24.655], [2.007, 1.784, 24.266], [3.366, 5.563, 18.69], [5.015, 0.57, 17.387], [7.294, 8.473, 19.453], [7.283, 1.833, 19.93], [0.262, 9.625, 23.16], [0.255, 0.49, 24.635], [9.013, 7.042, 24.28], [0.152, 8.492, 19.472], [7.26, 4.377, 23.177], [5.782, 4.562, 18.894], [3.758, 2.932, 24.695], [0.265, 8.188, 24.694], [8.924, 9.752, 19.138], [8.525, 10.484, 15.63], [10.166, 1.027, 13.857], [1.893, 9.682, 16.674], [10.275, 8.438, 17.247], [9.404, 3.444, 13.29], [1.928, 3.324, 18.648], [5.716, 7.729, 16.426], [5.508, 7.404, 18.973], [2.042, 0.181, 14.743], [3.119, 0.979, 17.24], [0.911, 2.624, 15.438], [5.343, 3.505, 14.767], [1.98, 1.416, 20.377], [5.754, 2.498, 17.294], [9.226, 6.424, 14.903], [8.577, 2.603, 17.048], [6.782, 7.46, 14.504], [9.505, 6.488, 17.067], [7.23, 9.913, 21.06], [0.193, 2.78, 17.511], [5.877, 10.142, 15.936]]}, "structure_after_r2SCAN": {"cell_angstrom": [10.5, 10.5, 30.0], "elements": "Si O O Si O O O O O O O O O O Si O O O O Si O Si O Si O O O Si O O Si O Si Si O O O O O Si O O Si Si Si Si Si O O O O O O Si Si O O O Si Si Si Si O O O O O O Si Si O O O O O Hf O O Hf Hf O O O Hf Hf O Hf O Hf O O Hf O O O O O O O O O O Hf Hf O Hf O Hf Hf Hf O O Hf O O O O O O O O Hf O O O O O O Hf O O Hf O Hf Hf O Hf O Hf Hf Hf O O O O Ba O Pa O Ba O Pa O O O O Ba Ba O O O O Pa O Pa O", "tags": "0110000011001011011111110101001001100110111010111110011011000011000001101222211212122212221112222212212111211111211122111211212112221111222121221111111111111111111111", "positions_angstrom": [[5.218, 5.362, 8.064], [1.582, 6.376, 11.605], [8.253, 3.754, 9.459], [4.324, 3.213, 6.176], [1.137, 1.319, 5.991], [6.629, 0.207, 6.194], [0.399, 10.289, 8.145], [4.559, 6.758, 7.505], [2.692, 4.961, 9.692], [2.148, 1.948, 13.031], [2.836, 3.386, 5.534], [2.194, 7.564, 6.721], [0.912, 8.234, 9.976], [7.838, 1.337, 8.311], [1.856, 3.557, 9.347], [9.839, 6.009, 10.058], [4.456, 1.588, 6.304], [8.957, 8.974, 9.81], [7.886, 4.59, 13.141], [7.878, 0.689, 12.262], [5.698, 5.731, 9.558], [4.523, 9.692, 9.451], [4.141, 0.281, 10.577], [5.261, 1.356, 11.09], [0.028, 6.51, 5.573], [8.212, 9.598, 12.278], [10.154, 7.907, 7.726], [0.299, 7.034, 10.907], [5.563, 3.87, 5.299], [4.366, 4.037, 7.598], [2.96, 2.769, 11.97], [4.326, 9.26, 6.353], [7.028, 4.199, 6.001], [9.543, 4.706, 9.155], [9.722, 7.614, 11.945], [3.38, 8.829, 8.717], [7.637, 2.713, 6.209], [5.484, 8.52, 9.987], [4.516, 2.388, 12.082], [1.472, 2.885, 6.27], [4.283, 6.571, 11.377], [7.185, 7.274, 11.171], [8.208, 5.751, 14.173], [0.607, 7.782, 6.403], [2.958, 5.622, 11.211], [0.201, 0.11, 6.524], [8.43, 8.363, 11.281], [6.073, 2.268, 10.003], [1.023, 4.421, 16.071], [7.999, 1.512, 13.614], [2.53, 7.062, 15.544], [1.792, 2.91, 7.862], [9.182, 0.542, 6.213], [5.682, 7.019, 10.574], [7.67, 2.231, 9.655], [9.522, 5.233, 7.622], [6.276, 0.509, 11.947], [2.412, 2.513, 10.45], [10.381, 8.952, 8.958], [7.81, 1.194, 6.709], [5.103, 0.162, 6.746], [3.623, 8.076, 7.292], [0.277, 3.756, 9.647], [8.431, 1.554, 10.929], [5.194, 0.178, 8.353], [0.514, 9.245, 5.689], [6.644, 5.122, 7.296], [0.252, 3.848, 5.797], [9.777, 5.136, 6.035], [1.113, 0.836, 13.736], [2.959, 4.367, 12.254], [8.309, 4.967, 5.314], [4.872, 1.133, 18.931], [6.062, 7.811, 22.376], [6.063, 5.092, 22.192], [2.565, 6.346, 23.774], [2.564, 5.093, 22.192], [4.129, 6.519, 20.235], [9.626, 5.066, 20.102], [6.06, 1.091, 23.765], [7.691, 6.294, 20.295], [4.31, -0.202, 24.13], [4.485, 9.296, 20.497], [7.811, 8.929, 22.662], [0.812, 3.684, 22.68], [2.559, 2.566, 22.383], [4.424, 8.03, 18.954], [7.808, 2.238, 24.2], [9.558, 1.091, 23.768], [9.561, 2.569, 22.387], [6.247, 9.335, 18.519], [2.943, 5.275, 16.428], [1.6, 5.953, 18.063], [7.811, 7.493, 24.196], [2.555, -0.158, 22.179], [9.566, 5.097, 22.198], [9.558, -0.156, 22.179], [2.564, 7.813, 22.376], [0.672, 9.321, 20.51], [0.809, 2.238, 24.201], [6.06, -0.16, 22.178], [1.183, 0.133, 17.112], [4.311, 3.681, 22.672], [6.102, 0.072, 20.13], [10.468, 1.482, 19.246], [5.848, 5.273, 19.991], [4.313, 7.494, 24.195], [2.476, 5.144, 19.941], [4.489, 2.988, 17.874], [7.908, 2.762, 18.406], [8.058, 3.734, 20.413], [9.559, 6.592, 18.702], [6.062, 6.345, 23.775], [2.543, 8.619, 18.499], [4.883, 5.843, 15.524], [3.915, 3.485, 16.056], [7.808, -0.204, 24.135], [4.315, 5.049, 24.147], [0.934, 6.515, 20.419], [8.123, 7.596, 16.876], [7.84, 5.226, 15.728], [4.312, 8.929, 22.658], [4.266, 3.884, 20.51], [0.849, 3.946, 20.508], [7.812, 5.05, 24.152], [4.527, 8.412, 16.896], [9.562, 7.816, 22.384], [9.512, 4.089, 18.149], [9.491, 0.004, 20.07], [6.062, 2.565, 22.381], [0.82, 5.05, 24.155], [2.558, 1.091, 23.767], [3.873, 4.965, 18.22], [5.546, 0.026, 16.88], [7.849, 7.799, 18.955], [7.739, 1.148, 19.608], [0.813, 8.931, 22.66], [0.807, -0.204, 24.136], [9.564, 6.348, 23.78], [0.702, 7.909, 18.993], [7.811, 3.683, 22.677], [6.265, 3.942, 18.498], [4.309, 2.239, 24.196], [0.816, 7.494, 24.194], [9.443, 9.142, 18.652], [9.111, 9.967, 15.245], [10.384, 0.639, 12.756], [2.378, 9.071, 16.16], [10.877, 7.931, 16.771], [9.963, 3.257, 12.821], [2.412, 2.688, 18.177], [6.259, 7.225, 15.953], [6.038, 6.774, 18.436], [1.729, -0.564, 14.254], [3.774, 0.298, 16.177], [0.564, 1.732, 15.009], [6.056, 3.21, 14.531], [2.454, 0.745, 19.893], [6.239, 1.95, 16.906], [9.809, 6.043, 14.423], [9.017, 1.782, 16.949], [7.321, 7.1, 14.043], [10.076, 5.944, 16.578], [7.734, 9.194, 20.569], [0.566, 2.208, 17.186], [6.579, 9.527, 15.576]]}, "run_times": ["melt and quench of 2 cells with the learned potential PET-MAD, 64 runs (166 atoms): 2,533 to 7,048 s each on 4 vCPUs (AMD EPYC, Intel Xeon).", "r²SCAN relaxation, 128 runs (166 atoms): 292 to 1,799 s each on 16 vCPUs (AMD EPYC, Intel Xeon).", "HSE06 single point, 4 runs (166 atoms): 450 to 884 s each on 16 vCPUs (AMD EPYC, Intel Xeon)."]}